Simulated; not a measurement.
{"formula": "BaRhZn2", "space_group": "Cmcm", "property": "optical response and colour of a metal", "method": {"name": "r²SCAN", "program": "dft", "known_error": "In our tests on 21 metals, its reflectance near 633 nm missed the measured one by 4 percentage points in the median, but by 19 to 28 in copper, TiN and AuAl₂, and in an earlier test by 38 in VN."}, "notes": ["The spectrum is that of independent particles, without local fields or spin–orbit coupling. The free electrons' damping isn't calculated, but taken as 0.1 eV. The transitions between bands are smeared by 0.1 eV, and their lifetimes, which would smooth peaks and dips, are left out.", "A reflectance is a flat surface's at normal incidence, and the colour is that of its mirror reflection in daylight. They and ε are means over polarisations. The film is free-standing and has that mean ε, and the sunlight is AM1.5G. The sphere is far smaller than the wavelength, and a value for a range is a mean over photon energy.", "The lowest plasmon is taken as the first energy at which ε₁ rises through zero with an ε₂ under 2, or under 5 if that zero is sharp. The strongest peak of energy loss can lie far higher. Over 8 eV ε₁ often grazes zero, so the plasmon can be many eV wide, and another zero could have counted. Its energy hasn't been tested against measurement."], "values": {"unscreened_plasma_energy_of_free_electrons_eV": 4.06, "least_unscreened_plasma_energy_over_polarisations_eV": 2.6, "polarisation_of_plasmon_and_onset": "along c", "lowest_plasmon_eV": 9.93, "interband_onset_eV": null, "reflectance_percent": {"450 nm": 53, "550 nm": 57, "633 nm": 55, "650 nm": 55}, "permittivity_at_633_nm": {"ε1": -4.1, "ε2": 16}, "interband_ε2": {"0.5 eV": 37, "0.75 eV": 30, "1 eV": 21, "1.25 eV": 19, "1.5 eV": 19, "2 eV": 15, "3 eV": 8.6, "5 eV": 4.2}, "plasmonic_quality_−ε1/ε2_at_633_nm": 0.26, "colour_CIELAB": {"L*": 80, "a*": -1, "b*": 3, "C*": 3}, "sunlight_absorbed_by_an_opaque_piece_percent": 42, "daylight_through_a_10_nm_film_percent": 33, "width_of_hyperbolic_range_eV": 0.0, "absorption_of_a_small_sphere_in_water_um2_per_um3": {"400 to 700 nm": 21, "700 to 1350 nm": 6.5}, "mean_interband_ε2_from_800_to_2500_nm": 24}, "structure": {"cell": {"a": 4.232, "b": 11.602, "c": 7.432}, "sites": [["Ba", "4c", 0, 0.0497, 0.25], ["Rh", "4c", 0, 0.7873, 0.25], ["Zn", "8f", 0, 0.3102, 0.0628]], "relaxed_in": "r²SCAN", "starting_structure": "a calculated one from the Alexandria database"}, "ground_state": {"method": "r²SCAN", "program": "dft", "energy_above_hull_meV_per_atom": 12, "magnetic_order": "none"}, "notes_on_the_results": {"notes": ["The free electrons' plasma energy is 4.06 eV (4.6 along a, 2.6 along b and 4.7 along c). The plasmon is given for light polarised along c, where the crystal conducts best. That polarisation's ε₁ first rises through zero at 6.98 eV, but with an ε₂ of 2.9 that is too damped to count as a plasmon. With such a loss a zero counts only if its width is under a fifth of its energy, and this one's width is 5.71 eV. The lowest zero that is sharp, or has little loss, is the plasmon at 9.93 eV.", "For light polarised along c, the ε₂ of the transitions between bands is already over 1 at 0.3 eV, the lowest energy that is looked at, so no onset is given. A clear window, in which it stays under 1 just above the plasmon, is looked for only where the plasmon lies under 5 eV.", "At 633 nm, by axis, ε is −15 + 19i along a, 5.7 + 13i along b and −3.4 + 16i along c. Depending on the polarisation, it reflects 70% along a, 41% along b and 55% along c, a contrast of 30 points by the unrounded values.", "The absorption of a small sphere of it in water has no strong, clear peak between 0.5 and 5 eV, but rises to 92 μm² per μm³ by 5 eV. The sphere's plasmon needs ε₁ near −3.5 and a small ε₂.", "From 0.83 eV to 3.11 eV, ε₁ is negative for one polarisation and positive for another, and that is the widest of several such stretches. But to count as hyperbolic it has to be larger in size than ε₂ in both, and no such range is 0.05 eV wide. Within that stretch it comes nearest at 1.67 eV, where ε is −13 + 26i along a, 6.3 + 13i along b and −4.6 + 16i along c."]}, "run_times": {"this_property": ["r²SCAN single point with independent-particle optics (8 atoms, 320 k-points, 80-point k-mesh for the optics, 125 bands, k·p interpolation between the k-points): 3.5 min on 4 vCPUs (Intel Xeon)."]}}